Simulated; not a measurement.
{"formula": "LaZn3As3", "space_group": "Pnma", "property": "vacancy", "of": {"defect": "Zn vacancy", "site": ["Zn", "4c", 0.4339, 0.25, 0.9643], "charge": 0}, "method": {"name": "r²SCAN supercell, relaxed in a fixed cell", "program": "dft", "known_error": "In 25 pure metals the vacancy's energy was 0.3 eV from the measured one on average and up to 1.1 eV off, and five vacancies other than O's in compounds with a gap were 0.2 to 1.1 eV too low; no alloy or metallic compound was checked, and of magnetic compounds only two oxides, whose O vacancies were 0.3 and 0.9 eV too high."}, "notes": ["It is in a supercell of 84 atoms that repeats every 11.6 Å.", "In the compound the chemical potential of Zn is at most its element's, and wherever it is lower, the vacancy costs less by as much.", "This functional tends to spread holes that may really be localised, with a distortion and a deep level, and no starting structure was made to localise a single one.", "Only the neutral defect was calculated, though in a crystal with a gap a charged one may cost less.", "An element's sites are numbered in the order in which the structure lists them."], "caution": "Some of these results are doubtful; see the notes after them.", "values": {"formation_energy_with_its_atom_put_in_its_element_eV": 1.11, "the_same_with_no_atom_moved_eV": 1.55, "element_as": "hcp Zn (space group P6_3/mmc)", "change_of_net_moment_muB": 0.0}, "structure": {"cell": {"a": 12.613, "b": 4.1, "c": 11.563}, "sites": [["La", "4c", 0.1622, 0.25, 0.0602], ["Zn", "4c", 0.0511, 0.25, 0.7655], ["Zn", "4c", 0.2211, 0.25, 0.3485], ["Zn", "4c", 0.4339, 0.25, 0.9643], ["As", "4c", 0.138, 0.25, 0.5664], ["As", "4c", 0.3543, 0.25, 0.7634], ["As", "4c", 0.4139, 0.25, 0.382]], "relaxed_in": "r²SCAN", "starting_structure": "a measured one from the Crystallography Open Database"}, "ground_state": {"method": "r²SCAN", "program": "dft", "energy_above_hull_meV_per_atom": 0, "magnetic_order": "none"}, "notes_on_the_results": {"notes": ["Of the sites that DFT relaxed, the cheapest is Zn3.", "Relaxing moves the nearest atoms: 4 As by 0.02 Å outwards on average; 2 Zn by 0.22 Å inwards.", "The crystal's gap in r²SCAN is 0.36 eV, and the vacancy leaves 2.0 holes in the valence band or near it. Electrons or holes crowd the band of so small a cell, and an estimate of that, 0.30 eV, has been taken off the energy. Even so, the vacancy's energy can lie 0.5 eV from a lone one's.", "A learned potential (PET-OMat) gave DFT its first guesses, and found no other low minimum by pushing the atoms around this vacancy. 12 further starting structures for DFT had a new bond between two of the vacancy's anions. Those gave no clearly lower form. Also relaxed: Zn2, 0.21 eV higher (its largest move is La's 0.20 Å); Zn1, 0.62 eV higher (its largest move is Zn's 0.15 Å).", "The remaining notes are on the crystal's structure and ground state.", "In r²SCAN, a gap as narrow as this crystal's is often half the real one, or less."]}, "run_times": {"this_property": ["The learned potential PET-OMat, relaxations of a supercell with a vacancy (83 atoms, 3 defect positions): 87 s on 16 vCPUs (AMD EPYC).", "r²SCAN relaxation in a fixed cell, 16 runs (8 k-points): from 69 s (83 atoms, 5 steps) to 5.6 min (83 atoms, 9 steps) on 16 vCPUs, summing to 37 min.", "r²SCAN single point, 35 runs: from 23 s (83 atoms, 8 k-points) to 3.4 min (83 atoms, 36 k-points) on 16 vCPUs, summing to 58 min.", "r²SCAN single point (28 atoms, 24 k-points): 36 s on 4 vCPUs (Intel Xeon).", "Together these used 26 vCPU-hours.", "Its runs, timed or not, include those on the perfect crystal, but not any shared ones behind its element's energy."]}}